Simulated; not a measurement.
{"material": "amorphous SiO₂/largely crystalline HfO₂ with an oxide layer of 50% Li and 50% P", "family": "dipole layers between amorphous silica and largely crystalline hafnia", "design": {"dopant": "Li", "codopant": "P", "share": 50}, "added_cations_1e14_per_cm2": {"Li": 3.63, "P": 3.63}, "method": "Learned potentials made this structure. NEP89 quenched the two films, and PET-MAD relaxed them, and then, with every mass set to 25 u, melted the middle of the stack at 5000 K, held it at 3200 K for 4.5 ps, cooled it to 1400 K in 9 ps and then to 100 K, and relaxed it. r²SCAN at 500 eV (PAW, Γ point, dipole correction) then relaxed it for up to 12 steps, towards 0.12 eV/Å. Atoms tagged 0 stayed where the potentials put them, and those tagged 2 moved as one body. The undoped stacks' and crystalline oxides' values were calculated beforehand in the DFT code, with the same PAW files. A threshold shift is the vacuum step of a blank, which is the same stack with a layer of HfO₂, less this stack's. In trials with P alone, no chain of bonds joined the silica to the hafnia in 3 of 16 cells. The shift of such a cell is that of two separate faces with the oxide between them, and not of a bonded gate stack.", "check_against_measurements": "This method missed its check: for six elements, differences between mean shifts were 0.32 V off, where 0.25 was allowed and predicting no change gives 0.44. That supports a large change's direction, and not its size. The other quantities are unchecked. No measured shift was compared for Li. No measured shift was compared for P.", "limits": "There is no silicon channel, gate metal or fixed charge, and the layer was put at the interface by hand. The potentials have no explicit long-range electrostatics. PET-MAD's energies favour large dipoles more than r²SCAN's do, so it probably exaggerates differences between layers. The slab's free faces can set its gap. The melt's height is fixed by an assumed volume for each oxide, which the added thickness mostly repeats.", "note": "This is one small glass. Its step scatters from glass to glass by 0.6 to 1.2 V, depending on the layer, so only the mean of many is a prediction. A state's shares are as the DFT code divides it among the atoms, and another division would give other shares.", "zero_of_the_shifts": "The blank only adds HfO₂ to HfO₂, which should shift nothing, yet its vacuum step lies 0.26 ± 0.05 V from that of the stack with no layer, for an unknown cause. So the zero of these shifts is unsure by about that much, and those from the blank were mostly more negative than the measured ones.", "threshold_shift_of_all_cells_V": {"mean": -0.717, "standard_error": 0.1, "cells": 127, "mean_from_the_stack_with_no_layer": -0.445}, "r2SCAN": {"vacuum_step_hafnia_less_silica_eV": -1.591, "slab_gap_eV": 3.546, "highest_filled_state_shares": {"Si": 0.05, "O": 0.94, "Hf": 0.0, "P": 0.0, "Li": 0.01}, "lowest_empty_state_shares": {"Si": 0.0, "O": 0.39, "Hf": 0.61, "P": 0.0, "Li": 0.0}, "threshold_shift_V": -0.25, "largest_force_left_eV_per_angstrom": 1.251, "dopants": {"Li": {"effective_coordination_number": 3.46, "oxygen_bond_angstrom": 1.948, "share_of_its_oxygens_on_Si": 0.2, "share_of_its_oxygens_on_Hf": 0.53}, "P": {"effective_coordination_number": 3.87, "oxygen_bond_angstrom": 1.54, "share_of_its_oxygens_on_Si": 0.19, "share_of_its_oxygens_on_Hf": 0.56}}, "Si_O_Si_bridges": 45, "oxygens_on_one_Si": 6, "O_O_bonds": 0}, "structure_from_the_learned_potentials": {"cell_angstrom": [10.5, 10.5, 29.0], "elements": "Si O O O O Si Si O O O Si O Si O O Si Si O Si Si O O O O O O O Si O O Si O O O O O O O Si O Si Si O O Si O Si O O O O Si O O O O Si O O O Si O O Si O O Si O O Si Si Si O O O O Hf O O Hf Hf O O O O O Hf O O O O O Hf O O O Hf O O O O O O Hf O O Hf Hf Hf O O O O O Hf O O Hf Hf Hf O O Hf O O Hf O O O O Hf Hf O O Hf O Hf O Hf Hf O Hf Hf O P P O Li O P Li O O O P Li Li O O O O O O O", "tags": "11111010010010001101010101001101001111001001101010010010000111100101101111211121121112111212112221221111212212122111111222222121212211222212222211111111111111111111", "positions_angstrom": [[4.614, 3.718, 12.911], [5.463, 8.005, 14.564], [2.297, 8.668, 9.706], [7.584, 9.483, 11.893], [5.676, 4.889, 12.562], [1.683, 9.349, 5.926], [9.182, 6.833, 9.582], [3.358, 4.165, 8.522], [4.925, 0.256, 5.684], [8.583, 8.252, 10.014], [9.61, 0.079, 6.111], [5.833, 0.377, 8.151], [1.667, 3.492, 12.991], [0.012, 7.313, 8.803], [5.95, 8.423, 5.355], [5.747, 9.278, 8.421], [7.618, 2.538, 9.986], [1.296, 2.277, 11.953], [7.364, 8.308, 6.199], [4.763, 1.684, 10.639], [2.105, 6.207, 7.77], [0.625, 4.693, 12.601], [8.967, 1.576, 5.933], [7.971, 0.765, 13.603], [4.511, 8.769, 7.475], [5.903, 8.82, 9.958], [7.072, 8.589, 7.782], [4.584, 9.181, 5.881], [8.301, 1.478, 10.991], [2.25, 10.413, 12.127], [1.116, 0.447, 8.231], [3.093, 4.276, 13.034], [8.209, 4.13, 6.623], [3.106, 8.949, 5.203], [6.959, 6.746, 11.245], [1.55, 7.024, 11.618], [6.07, 2.144, 9.838], [4.828, 0.306, 11.467], [8.014, 2.541, 6.855], [8.266, 6.064, 8.523], [7.182, 8.321, 10.853], [0.682, 6.831, 7.398], [0.907, 7.991, 6.32], [10.124, 0.111, 12.112], [3.763, 9.888, 12.286], [1.533, 2.036, 8.216], [8.49, 0.342, 12.169], [8.243, 2.182, 8.427], [1.435, 4.956, 10.027], [2.145, 10.183, 7.238], [6.48, 2.259, 6.447], [1.009, 0.723, 11.491], [10.131, 0.107, 7.668], [10.202, 5.732, 6.742], [5.031, 2.691, 14.071], [7.892, 6.78, 6.03], [8.597, 5.654, 6.973], [3.987, 2.076, 7.256], [8.492, 9.428, 5.791], [9.686, 5.993, 10.863], [0.726, 5.665, 11.307], [3.62, 6.396, 10.035], [7.582, 4.058, 10.75], [5.31, 1.259, 6.888], [0.48, 10.253, 5.232], [3.481, 1.622, 9.682], [3.064, 2.584, 8.455], [0.86, 0.326, 9.887], [3.849, 8.332, 11.885], [2.675, 5.5, 9.09], [2.854, 7.674, 10.768], [7.103, 5.228, 11.87], [1.959, 0.185, 18.047], [5.679, 3.196, 18.744], [1.923, 9.315, 21.983], [0.318, 2.591, 19.479], [6.988, 9.507, 18.301], [5.361, 0.29, 18.102], [8.921, 9.315, 21.981], [3.588, 9.499, 18.057], [1.766, 6.614, 19.711], [3.673, 8.989, 23.796], [2.44, 7.982, 18.547], [5.172, 8.332, 18.699], [0.11, 0.171, 20.148], [1.918, 1.342, 21.781], [10.429, 4.139, 18.322], [10.466, 5.333, 20.049], [3.795, 5.653, 20.045], [5.422, 4.063, 21.982], [4.434, 2.908, 11.56], [8.923, 4.067, 21.985], [5.667, 6.661, 19.637], [3.648, 0.113, 20.119], [3.672, 1.296, 23.736], [0.171, 6.548, 23.746], [3.674, 10.428, 22.265], [8.623, 0.136, 18.084], [7.172, 6.547, 23.741], [1.923, 4.067, 21.98], [7.424, 7.854, 16.934], [7.087, 0.501, 20.084], [3.367, 2.644, 19.468], [5.219, 1.489, 19.667], [0.175, 3.737, 23.795], [5.45, 5.52, 17.91], [5.422, 7.843, 23.372], [0.171, 10.43, 22.266], [7.072, 4.127, 17.522], [7.171, 3.737, 23.797], [1.636, 5.244, 15.539], [0.171, 8.991, 23.795], [8.92, 1.343, 21.785], [7.28, 5.532, 20.107], [3.802, 4.263, 18.33], [8.576, 3.209, 18.595], [1.862, 5.032, 18.413], [9.011, 1.349, 19.552], [9.035, 6.932, 19.752], [8.921, 7.843, 23.372], [8.923, 6.594, 21.787], [3.673, 6.547, 23.744], [5.421, 2.591, 23.371], [5.42, 1.342, 21.785], [0.172, 1.297, 23.738], [1.846, 1.268, 19.648], [7.17, 8.988, 23.796], [9.445, 7.154, 15.537], [5.42, 6.59, 21.788], [9.659, 8.006, 17.948], [8.922, 2.592, 23.371], [1.921, 7.844, 23.375], [8.105, 5.491, 13.179], [7.407, 8.138, 19.744], [0.172, 5.182, 22.272], [5.423, 9.313, 21.979], [3.673, 5.181, 22.27], [7.173, 1.296, 23.742], [6.614, 1.696, 14.736], [7.173, 5.179, 22.27], [1.921, 6.594, 21.791], [1.922, 2.592, 23.367], [7.173, 10.43, 22.268], [3.672, 3.738, 23.795], [1.823, 3.798, 15.829], [8.861, 7.245, 16.88], [1.602, 2.91, 14.531], [0.457, 9.226, 18.725], [6.005, 10.33, 15.479], [4.938, 9.32, 14.999], [6.318, 6.815, 15.584], [0.784, 3.179, 16.804], [7.652, 3.244, 13.89], [8.788, 5.798, 17.73], [8.134, 4.556, 14.475], [0.121, 5.915, 14.766], [0.527, 8.864, 10.001], [4.174, 10.071, 13.845], [3.22, 3.554, 16.502], [9.481, 4.478, 15.096], [7.115, 5.096, 15.559], [6.96, 2.528, 16.462], [3.886, 9.199, 16.129], [0.237, 7.851, 20.157]]}, "structure_after_r2SCAN": {"cell_angstrom": [10.5, 10.5, 29.0], "elements": "Si O O O O Si Si O O O Si O Si O O Si Si O Si Si O O O O O O O Si O O Si O O O O O O O Si O Si Si O O Si O Si O O O O Si O O O O Si O O O Si O O Si O O Si O O Si Si Si O O O O Hf O O Hf Hf O O O O O Hf O O O O O Hf O O O Hf O O O O O O Hf O O Hf Hf Hf O O O O O Hf O O Hf Hf Hf O O Hf O O Hf O O O O Hf Hf O O Hf O Hf O Hf Hf O Hf Hf O P P O Li O P Li O O O P Li Li O O O O O O O", "tags": "11111010010010001101010101001101001111001001101010010010000111100101101111211121121112111212112221221111212212122111111222222121212211222212222211111111111111111111", "positions_angstrom": [[4.619, 3.649, 12.95], [4.925, 8.016, 14.804], [2.359, 8.642, 9.808], [7.516, 9.427, 11.914], [5.578, 4.848, 12.406], [1.683, 9.349, 5.926], [9.171, 6.846, 9.576], [3.358, 4.165, 8.522], [4.925, 0.256, 5.684], [8.582, 8.264, 10.016], [9.61, 0.079, 6.111], [5.833, 0.377, 8.151], [1.599, 3.414, 12.851], [0.012, 7.313, 8.803], [5.95, 8.423, 5.355], [5.747, 9.278, 8.421], [7.57, 2.52, 9.951], [1.17, 2.194, 11.876], [7.364, 8.308, 6.199], [4.816, 1.614, 10.616], [2.105, 6.207, 7.77], [0.548, 4.616, 12.523], [8.967, 1.576, 5.933], [7.814, 0.786, 13.58], [4.511, 8.769, 7.475], [5.898, 8.725, 9.92], [7.072, 8.589, 7.782], [4.584, 9.181, 5.881], [8.154, 1.406, 10.964], [2.245, 10.394, 12.175], [1.116, 0.447, 8.231], [3.072, 4.069, 12.646], [8.209, 4.13, 6.623], [3.106, 8.949, 5.203], [6.937, 6.704, 11.174], [1.548, 6.944, 11.658], [5.995, 2.241, 9.72], [4.71, 0.07, 11.058], [8.014, 2.541, 6.855], [8.266, 6.064, 8.523], [7.167, 8.287, 10.832], [0.682, 6.831, 7.398], [0.907, 7.991, 6.32], [10.036, 0.062, 12.09], [3.779, 9.857, 12.171], [1.533, 2.036, 8.216], [8.392, 0.309, 12.175], [8.243, 2.182, 8.427], [1.396, 4.952, 9.979], [2.145, 10.183, 7.238], [6.48, 2.259, 6.447], [0.957, 0.626, 11.492], [10.131, 0.107, 7.668], [10.202, 5.732, 6.742], [4.882, 3.004, 14.408], [7.892, 6.78, 6.03], [8.597, 5.654, 6.973], [3.987, 2.076, 7.256], [8.492, 9.428, 5.791], [9.664, 6.008, 10.859], [0.693, 5.631, 11.268], [3.616, 6.344, 10.082], [7.579, 4.031, 10.709], [5.31, 1.259, 6.888], [0.48, 10.253, 5.232], [3.428, 1.893, 9.859], [3.064, 2.584, 8.455], [0.879, 0.255, 9.879], [3.817, 8.257, 12.007], [2.675, 5.5, 9.09], [2.865, 7.602, 10.85], [7.039, 5.192, 11.784], [1.622, 0.596, 17.771], [5.358, 3.548, 18.498], [1.593, 9.717, 21.702], [0.006, 2.974, 19.243], [6.64, 9.811, 17.743], [5.023, 0.655, 17.845], [8.592, 9.717, 21.701], [3.241, 9.928, 17.795], [1.422, 7.009, 19.422], [3.344, 9.39, 23.515], [2.112, 8.404, 18.31], [4.846, 8.632, 18.186], [-0.196, 0.535, 19.875], [1.589, 1.744, 21.501], [10.15, 4.472, 18.017], [10.149, 5.702, 19.748], [3.476, 6.066, 19.764], [5.092, 4.465, 21.701], [4.922, 2.365, 12.02], [8.593, 4.469, 21.704], [5.373, 7.07, 19.32], [3.326, 0.472, 19.839], [3.342, 1.698, 23.455], [-0.159, 6.95, 23.465], [3.344, 10.83, 21.984], [8.304, 0.397, 17.82], [6.843, 6.949, 23.46], [1.594, 4.468, 21.699], [7.191, 8.055, 16.603], [6.78, 0.933, 19.842], [3.064, 3.034, 19.262], [4.92, 1.829, 19.406], [-0.155, 4.139, 23.514], [5.183, 5.871, 17.608], [5.092, 8.244, 23.091], [-0.158, 10.832, 21.985], [6.8, 4.322, 17.32], [6.841, 4.139, 23.516], [1.4, 5.334, 15.202], [-0.158, 9.392, 23.514], [8.59, 1.745, 21.504], [6.942, 5.903, 19.828], [3.507, 4.64, 18.135], [8.304, 3.527, 18.399], [1.551, 5.428, 18.109], [8.682, 1.658, 19.275], [8.704, 7.292, 19.447], [8.592, 8.245, 23.091], [8.594, 6.996, 21.507], [3.344, 6.948, 23.463], [5.092, 2.993, 23.09], [5.09, 1.744, 21.504], [-0.158, 1.698, 23.457], [1.518, 1.673, 19.374], [6.841, 9.39, 23.515], [9.214, 7.262, 15.239], [5.09, 6.992, 21.507], [9.445, 8.217, 17.603], [8.593, 2.993, 23.09], [1.592, 8.246, 23.094], [8.015, 5.481, 13.116], [7.056, 8.488, 19.324], [-0.157, 5.584, 21.992], [5.094, 9.715, 21.698], [3.343, 5.582, 21.989], [6.843, 1.697, 23.461], [6.434, 1.767, 14.696], [6.843, 5.58, 21.989], [1.591, 6.996, 21.51], [1.593, 2.993, 23.086], [6.844, 10.831, 21.987], [3.342, 4.139, 23.514], [1.645, 3.939, 15.65], [8.613, 7.446, 16.564], [1.552, 2.936, 14.422], [0.127, 9.578, 18.411], [5.954, 10.269, 15.604], [4.733, 9.487, 14.965], [5.672, 6.781, 15.887], [0.624, 3.36, 16.657], [7.474, 3.279, 13.826], [8.481, 6.054, 17.488], [7.887, 4.613, 14.432], [-0.179, 5.946, 14.497], [0.577, 8.804, 9.968], [4.538, 10.259, 13.596], [3.026, 3.82, 16.358], [9.163, 4.547, 15.209], [6.776, 5.199, 15.373], [6.858, 2.599, 16.382], [3.472, 9.835, 15.799], [-0.116, 8.229, 19.89]]}, "run_times": ["melt and quench of 2 cells with the learned potential PET-MAD, 64 runs (164 atoms): 2,331 to 5,961 s each on 4 vCPUs (AMD EPYC, Intel Xeon).", "r²SCAN relaxation, 128 runs (164 atoms): 110 to 1,378 s each on 16 vCPUs (AMD EPYC, Intel Xeon).", "HSE06 single point, 4 runs (164 atoms): 411 to 694 s each on 16 vCPUs (AMD EPYC, Intel Xeon)."]}